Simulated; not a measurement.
{"formula": "RhPt14Sb", "space_group": "Cmmm", "property": "orbital make-up of the electronic states", "method": {"name": "r²SCAN, with Löwdin's projections of the states", "program": "our DFT code", "known_error": "In our tests on 61 crystals, our DFT code and VASP agreed within 0.05 eV on a centre and 1 point on a share nine times in ten, but another choice of orbitals often changes a share by 10 to 60% of itself, and typically moves a centre by 0.1 eV, or by 0.3 for an early metal's d and 0.7 for a metal's p."}, "notes": ["Our DFT code projects the states on free atoms' orbitals, made orthogonal by Löwdin's method, and our own script averages over energy, so counts and shares are approximate.", "A shell's centre is the mean energy of the middle 80% of its filled states, over all its element's atoms, and its marks are the means around their 10% and 90% points. Its count includes its share of the bonds, so a formally empty shell has one too.", "Energies are from the Fermi level, and states are counted down to −12 eV, or −17 for Sb 5s and Sb 5p. A shell may have gaps between its marks, so its centre is a mean and needn't be a level. Weight in a distant band can pull a mark far out, and the centre too.", "Densities of states are of both spins, and are converged to about 5%, except beside narrow peaks and in dips. Those at the Fermi level are averaged over about 0.1 eV, so beside a steep edge they take in its tail.", "The rest of the states lies in shells that aren't named, such as most elements' outer s, or in no orbital, as between the atoms. Most metals' empty p shells aren't projected on, so their neighbours' counts and shares take in part of that weight.", "These states are calculated without spin–orbit coupling, which would split Pt 5d and Sb 5p."], "caution": "The crystal's structure or ground state is in some doubt; see the notes after the results.", "values": {"filled_shells": {"Rh 4d": {"electrons_per_atom": 8.3, "centre_eV": -2.31, "lower_mark_eV": -5.3, "upper_mark_eV": -0.6}, "Pt 5d": {"electrons_per_atom": 8.9, "centre_eV": -3.37, "lower_mark_eV": -6.0, "upper_mark_eV": -0.9}, "Sb 5s": {"electrons_per_atom": 1.6, "centre_eV": -10.56, "lower_mark_eV": -12.1, "upper_mark_eV": -2.3}, "Sb 5p": {"electrons_per_atom": 3.1, "centre_eV": -5.6, "lower_mark_eV": -7.8, "upper_mark_eV": -1.8}}, "states_at_the_fermi_level_per_eV_per_atom": 1.05, "mean_states_per_eV_per_atom_in_ranges_from_the_fermi_level": {"−1.5 to 0 eV": 1.29, "−0.3 to 0 eV": 0.98, "0 to 0.3 eV": 1.0, "0 to 1.5 eV": 0.55}, "shares_at_the_fermi_level_percent": {"Pt 5d": 83, "Rh 4d": 8, "Sb 5p": 1, "Sb 5s": 1, "the rest": 7}, "states_at_the_fermi_level_per_eV_per_atom_of_its_element": {"Rh 4d": 1.41, "Pt 5d": 0.99, "Sb 5s": 0.13, "Sb 5p": 0.17}}, "structure": {"cell": {"a": 5.434, "b": 9.614, "c": 9.613}, "sites": [["Rh", "2a", 0, 0, 0], ["Pt", "2c", 0.5, 0, 0.5], ["Pt", "2d", 0, 0, 0.5], ["Pt", "4e", 0.25, 0.25, 0], ["Pt", "4f", 0.25, 0.25, 0.5], ["Pt", "8n", 0, 0.2478, 0.2514], ["Pt", "8o", 0.2492, 0, 0.2496], ["Sb", "2b", 0.5, 0, 0]], "relaxed_in": "r²SCAN", "starting_structure": "a calculated one from the Alexandria database"}, "ground_state": {"method": "r²SCAN", "program": "our DFT code", "energy_above_hull_meV_per_atom": 26, "magnetic_order": "none"}, "notes_on_the_results": {"notes": ["Within 1.5 eV of the Fermi level the density of states, per eV and atom and averaged over about 0.1 eV, is highest (2.40) at the lower end of that range. Within 1.5 eV of the Fermi level it is lowest (0.29) at the upper end of that range.", "The remaining notes are on the crystal's structure and ground state.", "The crystal's relaxation moved far from the starting structure.", "The crystal's relaxation began in space group Amm2 with 16 atoms in the primitive cell, and ended within 0.03 Å of the higher symmetry of space group Cmmm."]}, "run_times": {"this_property": ["Our DFT code, r²SCAN single point with density of states (16 atoms, 256 k-points, 1,372-point k-mesh for the density of states): 3.9 min on 16 vCPUs (Intel Xeon)."]}}